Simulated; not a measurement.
{"formula": "NaU(SO4)2·H2O", "space_group": "P3_221", "property": "magnetic ordering temperature, exchange couplings and magnons", "method": {"name": "r²SCAN+U (U = 1 eV on uranium) fit to collinear orders' energies, with a classical Monte Carlo", "program": "The DFT code and UppASD 6.0.2", "known_error": "Our tests had too few crystals with such spins to give its error."}, "notes": ["These values belong to the calculated collinear order, which may well not be the real one, and another order would have others.", "The couplings are from the energies of collinear orders, with the relaxed crystal held. 13 runs were made, in cells of up to 90 atoms. The k-meshes have 8 to 36 points.", "The Curie–Weiss temperature is much rougher than an ordering temperature, and can have the wrong sign where couplings compete.", "With the same couplings, quantum spins S would have mean-field and Curie–Weiss temperatures (S + 1)/S times as large as these classical ones.", "With a U the couplings and magnons may still be too strong. Classical spins order too low, which can hide that in the temperature.", "The remaining notes are on the crystal's structure and ground state.", "The ground state's moments on uranium are the spins alone, without the orbital moments that spin–orbit coupling brings. The real moments on uranium, and their order, may be quite different, or they may vanish.", "In our tests on UO₂, CeO₂ and CeF₃, the gap in r²SCAN+U was about 1 to 3 eV too narrow (against the measured gaps in Chen and Kaltsoyannis, J. Phys. Chem. C 126, 11426, 2022; Lukens et al., Chemical Science, 2023; and Itoh et al., Journal of Luminescence, 2009).", "With spin–orbit coupling a gap in r²SCAN+U is usually too narrow, so it needn't be nearer the real one than the gap without.", "r²SCAN+U can choose the wrong magnetic order, or give one to a crystal that really has none."], "caution": "The crystal's structure or ground state is in some doubt; see the notes after the results.", "structure": {"cell": {"a": 7.071, "c": 12.878}, "sites": [["Na", "3a", 0.4736, 0, "2/3"], ["U", "3b", 0.4342, 0, "1/6"], ["H", "6c", 0.0463, 0.1001, 0.1304], ["S", "6c", 0.0109, 0.4525, 0.5865], ["O", "3b", 0.0786, 0, "1/6"], ["O", "6c", 0.1204, 0.6166, 0.155], ["O", "6c", 0.1313, 0.3905, 0.0146], ["O", "6c", 0.1309, 0.6376, 0.6592], ["O", "6c", 0.1622, 0.4079, 0.5263]], "relaxed_in": "r²SCAN+U (U = 1 eV on uranium)", "starting_structure": "a measured one from the Crystallography Open Database"}, "values": {"curie_temperature_K": null}, "ground_state": {"method": "r²SCAN+U", "program": "dft", "energy_above_hull_meV_per_atom": 14, "magnetic_order": "ferromagnetic", "kind_of_order_is_decided_in_this_method": false}, "notes_on_the_results": {"notes": ["Because of the f moments of U, none of the figures below is given as a value.", "They are fitted to E = −Σ J e·e over pairs of unit vectors, so a positive J favours parallel spins. There are 6 couplings, out to 9.3 Å, which take in those of longer bonds. Of the couplings, 1 is too small to tell from none, and taken as none. The fit misses the energies by 0.00 meV per spin, where those energies span 0.30 meV per spin. The spins are U 3.0 μB, by the orders' net moments. Spin–orbit coupling is left out, and the functional describes the f moments of U badly, so what follows may be far from the truth.", "The chief couplings in meV, each with the first atom's number of such neighbours: U–U +0.04 (4 at 5.62 Å), 0.00 (2 at 6.83 Å), +0.07 (4 at 7.07 Å), 0.00 (2 at 7.07 Å), 0.00 (4 at 9.32 Å).", "All of one atom's couplings add up to: U +0.46 meV.", "In the model this order is stable against every small turn, so no spiral, canting or other order lies lower.", "In a classical Monte Carlo (UppASD) it orders at 1.3 K, against 1.8 K in mean field. The Curie–Weiss temperature is +1.8 K for these classical spins.", "Magnons, by UppASD's linear spin-wave theory without anisotropy: their band is 0.49 meV wide, and the stiffness D of ħω = Dq² is 2.0 meV Å², the geometric mean of three principal values that run from 1.1 to 2.7. That is an exchange stiffness A of 0.01 pJ/m.", "The remaining notes are on the crystal's structure and ground state.", "The magnetic order is undecided, since the lowest states are too close to rank with confidence.", "The ground state's band edges weren't searched for again with spin–orbit coupling, so its gap with that may be too wide."]}, "run_times": {"this_property": ["r²SCAN+U single point, 13 runs (spin-polarised): from 50 s (45 atoms, 36 k-points) to 6.1 min (90 atoms, 10 k-points) on 16 vCPUs, summing to 34 min.", "UppASD, classical Heisenberg Monte Carlo temperature scan with the model's ground state and spin waves (3 spins and 24 couplings per cell, supercells of some thousands of spins): 16 s on 16 vCPUs (AMD EPYC).", "Together these used 9.2 vCPU-hours."]}}